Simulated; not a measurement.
{"formula": "CuMn3O8", "space_group": "R-3m", "property": "magnetic moments under pressure", "method": {"name": "r²SCAN+U+rVV10 (U = 1.7 eV on Mn), from cells of slightly less and more volume with the shape and atoms relaxed, at 0 K", "program": "dft", "known_error": "In our tests of r²SCAN on three strongly magnetic metals, the net moment's fall with pressure was within 12% of the measured one in two of them, but three times too small in YFe₂, and in 29 crystals whose d ln m/d ln V was 1 or more, another meta-GGA found no magnetic order in half, and typically differed by a factor of two in the rest."}, "notes": ["Its molecules, chains or layers are only weakly bound to one another, so the modulus, and any slope per GPa, is rough.", "The remaining notes are on the crystal's structure and ground state.", "r²SCAN binds monovalent Cu in oxides too weakly against divalent Cu and the metal, by about 0.1 eV for each Cu atom in our test against measurement. So it makes Cu₂O unstable against CuO and Cu, though the real one is stable.", "r²SCAN+U+rVV10 can choose the wrong magnetic order, or give one to a crystal that really has none."], "caution": "Some of these results are doubtful; see the notes after them.", "structure": {"cell": {"a": 5.726, "c": 13.124}, "sites": [["Cu", "3a", 0, 0, 0], ["Mn", "9e", 0.5, 0, 0], ["O", "6c", 0, 0, 0.261], ["O", "18h", 0.1648, 0.8352, 0.5944]], "relaxed_in": "r²SCAN+U+rVV10 (U = 1.7 eV on Mn)", "starting_structure": "a calculated one from the Alexandria database"}, "values": {"log_moment_slope_with_log_volume": 0.11, "hydrostatic_bulk_modulus_GPa": 46.8}, "ground_state": {"method": "r²SCAN+U+rVV10", "program": "dft", "energy_above_hull_meV_per_atom": 149, "magnetic_order": "ferrimagnetic", "kind_of_order_is_decided_in_this_method": false}, "notes_on_the_results": {"notes": ["With 2% less and more volume (steps of 0.02 in ln V), and the shape and atoms relaxed, in the same magnetic order, the pressure changes by +1.05 and −0.82 GPa, which is a bulk modulus of 46.8 GPa. Each 1% of volume changes a by 0.05% and c by 0.89%.", "The integral of the spin density's size, which is 0.89 μB per atom, changes by −0.22% when squeezed and by +0.21% when stretched, so d ln m/d ln V is 0.11. The net moment doesn't change.", "Its elastic constants didn't settle whether the structure is mechanically stable, and these results are for it with its symmetry kept.", "The remaining notes are on the crystal's structure and ground state.", "The magnetic order is undecided, since the lowest states are too close to rank with confidence.", "The crystal comes out as a metal with its U, which suits insulators: a U favours moments, and an order of charges or orbitals that would open a gap can be missed."]}, "run_times": {"this_property": ["r²SCAN+U+rVV10 relaxation in a fixed cell, 5 runs (12 atoms, 9×9×9 k-mesh, spin-polarised): from 15 s (1 step) to 26 s (4 steps) on 16 vCPUs (AMD EPYC), summing to 91 s."]}}